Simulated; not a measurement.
{"material": "amorphous SiO₂/largely crystalline HfO₂ with an oxide layer of 75% Mg and 25% Ba", "family": "dipole layers between amorphous silica and largely crystalline hafnia", "design": {"dopant": "Mg", "codopant": "Ba", "share": 25}, "added_cations_1e14_per_cm2": {"Ba": 1.81, "Mg": 5.44}, "method": "Learned potentials made this structure. NEP89 quenched the two films, and PET-MAD relaxed them, and then, with every mass set to 25 u, melted the middle of the stack at 5000 K, held it at 3200 K for 4.5 ps, cooled it to 1400 K in 9 ps and then to 100 K, and relaxed it. r²SCAN at 500 eV (PAW, Γ point, dipole correction) then relaxed it for up to 12 steps, towards 0.12 eV/Å. Atoms tagged 0 stayed where the potentials put them, and those tagged 2 moved as one body. The undoped stacks' and crystalline oxides' values were calculated beforehand in the DFT code, with the same PAW files. A threshold shift is the vacuum step of a blank, which is the same stack with a layer of HfO₂, less this stack's.", "check_against_measurements": "This method missed its check: for six elements, differences between mean shifts were 0.32 V off, where 0.25 was allowed and predicting no change gives 0.44. That supports a large change's direction, and not its size. The other quantities are unchecked. No measured shift was compared for Ba.", "limits": "There is no silicon channel, gate metal or fixed charge, and the layer was put at the interface by hand. The potentials have no explicit long-range electrostatics. PET-MAD's energies favour large dipoles more than r²SCAN's do, so it probably exaggerates differences between layers. The slab's free faces can set its gap. The melt's height is fixed by an assumed volume for each oxide, which the added thickness mostly repeats.", "note": "This is one small glass. Its step scatters from glass to glass by 0.6 to 1.2 V, depending on the layer, so only the mean of many is a prediction. A state's shares are as the DFT code divides it among the atoms, and another division would give other shares.", "zero_of_the_shifts": "The blank only adds HfO₂ to HfO₂, which should shift nothing, yet its vacuum step lies 0.26 ± 0.05 V from that of the stack with no layer, for an unknown cause. So the zero of these shifts is unsure by about that much, and those from the blank were mostly more negative than the measured ones.", "threshold_shift_of_all_cells_V": {"mean": -0.705, "standard_error": 0.079, "cells": 128, "mean_from_the_stack_with_no_layer": -0.441}, "r2SCAN": {"vacuum_step_hafnia_less_silica_eV": -1.815, "slab_gap_eV": 3.687, "highest_filled_state_shares": {"Si": 0.02, "O": 0.94, "Hf": 0.02, "Mg": 0.01, "Ba": 0.01}, "lowest_empty_state_shares": {"Si": 0.0, "O": 0.41, "Hf": 0.59, "Mg": 0.0, "Ba": 0.0}, "threshold_shift_V": 0.964, "largest_force_left_eV_per_angstrom": 0.48, "dopants": {"Ba": {"effective_coordination_number": 4.92, "oxygen_bond_angstrom": 2.664, "share_of_its_oxygens_on_Si": 0.7, "share_of_its_oxygens_on_Hf": 0.4}, "Mg": {"effective_coordination_number": 3.86, "oxygen_bond_angstrom": 2.012, "share_of_its_oxygens_on_Si": 0.5, "share_of_its_oxygens_on_Hf": 0.55}}, "Si_O_Si_bridges": 42, "oxygens_on_one_Si": 12, "O_O_bonds": 0}, "structure_from_the_learned_potentials": {"cell_angstrom": [10.5, 10.5, 29.0], "elements": "Si O Si O O O O O O Si O O O O Si Si O Si O Si O O O O Si O Si Si O O Si O O Si Si Si O O O Si O Si O O O Si Si Si Si O O O O O O O O O O O Si Si O O Si O O Si O O O O O O O Hf Hf O O Hf O O O Hf O O Hf O Hf O O Hf O Hf O O Hf Hf O O Hf O O Hf O O O O Hf Hf Hf O O O O O Hf O Hf O O O O O O O O Hf Hf O O O Hf Hf Hf O O O O O O Hf Hf O Mg Mg O Mg O Ba O O Ba O O O O Mg Mg Mg", "tags": "0001010000110101000111100111100111110110010100100001100100011101111000111121211111212121212121111122121121212222111221222221121112212212122212221111111111111111", "positions_angstrom": [[9.522, 5.212, 6.706], [1.116, 10.161, 7.917], [8.882, 2.516, 6.7], [2.035, 9.242, 11.377], [2.77, 6.05, 5.874], [8.146, 2.894, 12.66], [8.828, 3.955, 5.923], [6.67, 3.954, 9.272], [2.35, 8.626, 5.992], [1.227, 9.735, 6.327], [0.786, 7.597, 12.98], [9.282, 5.17, 13.081], [7.623, 1.512, 6.433], [4.29, 8.536, 10.1], [9.323, 7.994, 6.646], [3.319, 4.463, 9.444], [2.025, 3.406, 5.612], [4.542, 7.228, 9.157], [2.175, 1.933, 7.662], [3.461, 9.767, 10.757], [8.328, 1.036, 10.857], [0.896, 1.753, 9.97], [2.666, 2.331, 12.053], [5.944, 7.46, 8.338], [6.15, 8.318, 6.958], [4.263, 10.305, 12.062], [0.323, 6.24, 16.505], [9.906, 7.789, 9.785], [3.01, 0.334, 9.602], [8.635, 5.38, 8.074], [1.447, 2.0, 6.205], [7.081, 9.217, 10.574], [6.039, 2.253, 11.254], [7.345, 7.748, 11.326], [9.258, 3.947, 12.069], [1.467, 2.83, 11.106], [1.71, 0.561, 5.484], [4.26, 3.193, 9.834], [5.932, 6.918, 11.321], [3.375, 7.465, 6.442], [9.518, 6.581, 5.864], [7.362, 1.608, 12.065], [7.717, 8.217, 6.538], [4.219, 5.766, 9.766], [3.365, 7.484, 8.068], [2.111, 4.739, 6.588], [1.714, 7.674, 11.701], [8.258, 4.146, 9.049], [6.875, 0.624, 7.599], [3.033, 4.495, 7.883], [9.944, 7.774, 8.152], [7.056, 0.489, 13.118], [0.21, 3.204, 12.046], [5.924, 9.937, 7.051], [8.842, 2.826, 8.298], [9.703, 9.372, 10.241], [4.935, 7.755, 5.987], [0.576, 4.932, 7.086], [10.242, 9.147, 5.958], [0.795, 7.2, 10.383], [8.291, 10.155, 10.022], [5.776, 2.684, 9.685], [5.98, 1.523, 8.591], [8.564, 7.088, 10.432], [4.686, 6.639, 12.496], [8.917, 4.279, 10.508], [7.708, 8.115, 12.843], [1.67, 0.915, 8.815], [10.326, 1.927, 6.328], [8.086, 10.448, 8.444], [1.992, 4.196, 10.328], [3.131, 6.891, 11.937], [5.21, 3.557, 19.191], [2.756, 9.943, 17.329], [1.404, 4.601, 23.511], [0.007, 7.922, 19.413], [8.409, 6.046, 21.981], [2.864, 2.486, 15.927], [6.554, 8.959, 17.547], [9.962, 4.784, 19.247], [10.111, 5.036, 17.357], [8.615, 10.028, 15.689], [6.652, 2.211, 21.505], [8.058, 10.311, 17.398], [1.397, 2.158, 23.448], [1.776, 8.747, 19.639], [3.153, 3.454, 23.088], [4.97, 4.083, 16.309], [6.654, 3.461, 23.092], [1.632, 0.367, 14.606], [4.907, 9.852, 23.508], [3.038, 3.319, 19.482], [10.151, 7.453, 21.49], [3.013, 7.057, 19.083], [9.005, 8.875, 18.592], [1.295, 0.739, 19.943], [4.644, 8.924, 17.002], [3.096, 10.418, 19.325], [6.657, 10.18, 21.694], [8.41, 9.858, 23.506], [6.591, 2.089, 19.342], [3.157, 4.925, 21.696], [5.064, 7.701, 13.671], [5.235, 5.256, 17.948], [10.154, 10.18, 21.684], [4.982, 0.858, 19.881], [3.152, 2.204, 21.5], [1.212, 6.122, 19.9], [4.907, 0.795, 21.986], [10.157, 8.707, 23.074], [1.405, 0.792, 21.973], [10.146, 2.207, 21.494], [1.45, 5.551, 15.527], [10.405, 1.106, 17.45], [0.962, 3.375, 19.453], [8.405, 2.165, 23.457], [4.907, 6.043, 21.984], [3.034, 1.776, 18.351], [3.158, 8.706, 23.078], [6.667, 7.459, 21.499], [3.161, 7.452, 21.495], [3.159, 10.176, 21.687], [4.901, 4.604, 23.516], [4.832, 5.09, 12.885], [8.819, 6.368, 19.759], [1.406, 7.41, 23.443], [4.701, 2.118, 13.935], [10.139, 1.743, 19.317], [4.869, 2.027, 15.812], [8.417, 7.415, 23.456], [6.656, 4.931, 21.702], [4.799, 10.495, 15.741], [8.405, 0.799, 21.979], [1.406, 6.038, 21.977], [1.721, 0.921, 16.429], [4.9, 2.161, 23.461], [6.906, 6.081, 17.569], [4.912, 7.411, 23.454], [8.406, 4.609, 23.512], [10.156, 4.925, 21.692], [4.685, 6.167, 19.802], [6.662, 8.708, 23.084], [10.152, 3.455, 23.084], [1.408, 9.852, 23.498], [4.459, 3.269, 12.38], [7.45, 7.519, 18.747], [4.254, 8.79, 18.998], [3.114, 0.884, 13.328], [6.668, 1.474, 17.436], [7.316, 6.173, 14.729], [8.65, 3.298, 19.253], [8.323, 0.825, 19.725], [9.774, 9.726, 13.548], [3.003, 4.854, 18.212], [0.924, 7.265, 17.653], [9.76, 6.877, 15.478], [4.074, 6.962, 17.196], [5.842, 9.472, 13.091], [2.91, 4.474, 16.194], [0.241, 6.081, 13.941]]}, "structure_after_r2SCAN": {"cell_angstrom": [10.5, 10.5, 29.0], "elements": "Si O Si O O O O O O Si O O O O Si Si O Si O Si O O O O Si O Si Si O O Si O O Si Si Si O O O Si O Si O O O Si Si Si Si O O O O O O O O O O O Si Si O O Si O O Si O O O O O O O Hf Hf O O Hf O O O Hf O O Hf O Hf O O Hf O Hf O O Hf Hf O O Hf O O Hf O O O O Hf Hf Hf O O O O O Hf O Hf O O O O O O O O Hf Hf O O O Hf Hf Hf O O O O O O Hf Hf O Mg Mg O Mg O Ba O O Ba O O O O Mg Mg Mg", "tags": "0001010000110101000111100111100111110110010100100001100100011101111000111121211111212121212121111122121121212222111221222221121112212212122212221111111111111111", "positions_angstrom": [[9.522, 5.212, 6.706], [1.116, 10.161, 7.917], [8.882, 2.516, 6.7], [2.006, 9.217, 11.205], [2.77, 6.05, 5.874], [8.142, 2.826, 12.641], [8.828, 3.955, 5.923], [6.67, 3.954, 9.272], [2.35, 8.626, 5.992], [1.227, 9.735, 6.327], [0.742, 7.643, 12.889], [9.181, 5.154, 12.976], [7.623, 1.512, 6.433], [4.33, 8.538, 10.074], [9.323, 7.994, 6.646], [3.316, 4.477, 9.439], [2.025, 3.406, 5.612], [4.542, 7.228, 9.157], [2.175, 1.933, 7.662], [3.463, 9.752, 10.695], [8.333, 0.99, 10.848], [0.894, 1.753, 9.969], [2.661, 2.374, 12.002], [5.944, 7.46, 8.338], [6.15, 8.318, 6.958], [4.219, 10.244, 12.03], [0.384, 5.928, 16.157], [9.855, 7.736, 9.785], [3.04, 0.362, 9.573], [8.635, 5.38, 8.074], [1.447, 2.0, 6.205], [7.068, 9.179, 10.567], [6.053, 2.221, 11.21], [7.303, 7.755, 11.392], [9.225, 3.888, 12.038], [1.45, 2.858, 11.076], [1.71, 0.561, 5.484], [4.262, 3.213, 9.844], [5.86, 6.958, 11.513], [3.375, 7.465, 6.442], [9.518, 6.581, 5.864], [7.341, 1.553, 12.038], [7.717, 8.217, 6.538], [4.227, 5.772, 9.777], [3.365, 7.484, 8.068], [2.111, 4.739, 6.588], [1.683, 7.688, 11.624], [8.258, 4.146, 9.049], [6.875, 0.624, 7.599], [3.033, 4.495, 7.883], [9.944, 7.774, 8.152], [7.072, 0.425, 13.085], [0.21, 3.215, 12.044], [5.924, 9.937, 7.051], [8.842, 2.826, 8.298], [9.68, 9.321, 10.245], [4.935, 7.755, 5.987], [0.576, 4.932, 7.086], [10.242, 9.147, 5.958], [0.756, 7.127, 10.35], [8.275, 10.113, 10.012], [5.773, 2.686, 9.668], [5.98, 1.523, 8.591], [8.505, 7.058, 10.461], [4.589, 6.623, 12.607], [8.932, 4.237, 10.486], [7.701, 8.077, 12.895], [1.67, 0.915, 8.815], [10.326, 1.927, 6.328], [8.086, 10.448, 8.444], [1.973, 4.223, 10.302], [3.1, 6.933, 11.958], [5.11, 3.128, 18.826], [2.718, 9.55, 16.747], [1.318, 4.154, 23.045], [-0.065, 7.497, 18.993], [8.323, 5.599, 21.515], [2.879, 2.201, 15.45], [6.311, 8.397, 16.984], [9.848, 4.342, 18.834], [10.147, 4.735, 16.994], [8.487, 9.628, 15.48], [6.566, 1.764, 21.039], [7.743, 9.766, 17.114], [1.312, 1.711, 22.982], [1.669, 8.36, 19.245], [3.067, 3.006, 22.621], [5.029, 3.697, 15.976], [6.568, 3.013, 22.625], [1.559, 0.163, 14.211], [4.821, 9.405, 23.041], [2.944, 2.855, 19.028], [10.065, 7.006, 21.024], [2.92, 6.636, 18.61], [8.798, 8.362, 18.273], [1.259, 0.348, 19.462], [4.465, 8.401, 16.215], [3.067, 9.942, 18.798], [6.571, 9.733, 21.228], [8.324, 9.411, 23.039], [6.545, 1.737, 18.915], [3.071, 4.477, 21.229], [4.863, 7.631, 13.921], [5.192, 4.861, 17.595], [10.068, 9.732, 21.218], [4.898, 0.392, 19.429], [3.066, 1.756, 21.034], [1.078, 5.699, 19.449], [4.821, 0.348, 21.519], [10.071, 8.26, 22.607], [1.319, 0.345, 21.507], [10.06, 1.76, 21.028], [1.456, 5.279, 15.109], [10.448, 0.85, 16.975], [0.86, 2.949, 19.01], [8.319, 1.718, 22.991], [4.821, 5.596, 21.518], [3.013, 1.343, 17.832], [3.072, 8.259, 22.612], [6.581, 7.012, 21.033], [3.075, 7.005, 21.029], [3.073, 9.729, 21.221], [4.815, 4.157, 23.049], [4.689, 5.069, 12.967], [8.678, 5.869, 19.399], [1.321, 6.963, 22.977], [4.836, 1.989, 13.681], [10.088, 1.297, 18.836], [4.902, 1.715, 15.532], [8.331, 6.968, 22.99], [6.57, 4.484, 21.236], [4.834, 10.137, 15.161], [8.319, 0.352, 21.513], [1.32, 5.591, 21.511], [1.726, 0.654, 16.04], [4.814, 1.714, 22.995], [6.893, 5.648, 17.323], [4.826, 6.964, 22.988], [8.32, 4.162, 23.046], [10.07, 4.478, 21.225], [4.626, 5.778, 19.383], [6.576, 8.261, 22.617], [10.066, 3.008, 22.617], [1.322, 9.405, 23.032], [4.46, 3.268, 12.293], [7.217, 7.063, 18.602], [4.097, 8.302, 18.368], [3.071, 0.897, 13.179], [6.516, 1.061, 17.041], [7.395, 6.139, 14.697], [8.522, 2.845, 18.775], [8.236, 0.374, 19.241], [9.713, 9.742, 13.357], [2.922, 4.411, 17.819], [1.044, 6.915, 17.284], [9.808, 6.702, 15.274], [4.001, 6.4, 16.706], [5.659, 9.613, 13.336], [2.996, 4.245, 15.712], [0.223, 6.025, 13.656]]}, "run_times": ["melt and quench of 2 cells with the learned potential PET-MAD, 64 runs (160 atoms): 1,922 to 4,741 s each on 4 vCPUs (AMD EPYC, Intel Xeon).", "r²SCAN relaxation, 128 runs (160 atoms): 96 to 1,049 s each on 16 vCPUs (AMD EPYC, Intel Xeon).", "HSE06 single point, 4 runs (160 atoms): 416 to 700 s each on 16 vCPUs (AMD EPYC, Intel Xeon)."]}